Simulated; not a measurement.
{"formula": "CaRuRhSi2", "space_group": "I-4m2", "property": "Bader charges", "method": {"name": "r²SCAN, with Bader's analysis of the density", "program": "our DFT code", "known_error": "In our tests on over 100 crystals, our DFT code's and VASP's mean charges of an element differed by 0.01 e in the median, and by about 0.3 e at most, in perchlorates, where our DFT code's match a calculation with all the electrons."}, "notes": ["A Bader charge is not an oxidation state: in a salt it's usually smaller, and in an alloy it also counts how the atoms share the space.", "Our own script averages the atoms' charges, and gives any maximum of the density on a bond between two like atoms of a non-metal or metalloid to those atoms.", "Electrons between the atoms, as in an electride, count as an atom's unless the density has a maximum there."], "values": {"mean_charges_e": {"Ca": 1.42, "Ru": -1.01, "Rh": -1.11, "Si": 0.35}, "mean_basin_volumes_Å3": {"Ca": 12.8, "Ru": 20.4, "Rh": 20.3, "Si": 15.1}}, "structure": {"cell": {"a": 4.138, "c": 9.771}, "sites": [["Ca", "2a", 0, 0, 0], ["Ru", "2c", 0, 0.5, 0.25], ["Rh", "2d", 0, 0.5, 0.75], ["Si", "4e", 0, 0, 0.3678]], "relaxed_in": "r²SCAN", "starting_structure": "a calculated one from the Open Quantum Materials Database"}, "ground_state": {"method": "r²SCAN", "program": "our DFT code", "energy_above_hull_meV_per_atom": 0, "magnetic_order": "none"}, "run_times": {"this_property": ["Our DFT code, r²SCAN single point with Bader charges (5 atoms, 1,125 k-points): 19 s on 4 vCPUs (AMD EPYC)."]}}